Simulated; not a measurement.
{"formula": "CaZnTi2O6", "space_group": "C2/c", "property": "Raman spectrum", "method": {"name": "harmonic modes at Γ, from force constants, Born charges and Raman tensors by perturbation theory in r²SCAN, with Placzek's formula for a powder's areas at 532 nm and 300 K, off resonance", "program": "The DFT code, with our own scripts for the modes, their symmetries and their areas", "known_error": "In our tests on 40 insulators, half of 110 measured Raman lines were met within 1.4%, and nine in ten within 7%; the line of largest area was the one that is measured strongest in 8 of 10 crystals (whose spectra we took from memory), and no efficiency was set against a measured one."}, "notes": ["Strongest means of largest area. Widths aren't calculated, and a narrow line may stand taller.", "Only a few kinds of bond are examined in naming a mode's motion, so it may also stretch others.", "The remaining notes are on the crystal's structure and ground state.", "In a wide-gap oxide of Ti, V, Nb, Ta, Mo or W, the gap in r²SCAN is typically 0 to 15% below the measured edge of absorption, by our tests."], "values": {"lines_allowed_by_symmetry": 30, "strongest_line_cm-1": 845, "strongest_line_percent_of_area": 27, "strongest_line_efficiency_1e-9_per_cm_per_sr": 230, "total_efficiency_1e-9_per_cm_per_sr": 840, "lines": [{"frequency_cm-1": 59, "symmetry": "Bg", "area_percent_of_strongest": 17, "kinetic_energy_and_motion": "Ca 37%, O 34%, Zn 22%"}, {"frequency_cm-1": 110, "symmetry": "Bg", "area_percent_of_strongest": 9, "kinetic_energy_and_motion": "Zn 59%, Ca 23%"}, {"frequency_cm-1": 119, "symmetry": "Ag", "area_percent_of_strongest": 8, "kinetic_energy_and_motion": "Zn 77%"}, {"frequency_cm-1": 131, "symmetry": "Bg", "area_percent_of_strongest": 1, "kinetic_energy_and_motion": "Zn 54%, O 24%, Ca 21%"}, {"frequency_cm-1": 148, "symmetry": "Bg", "area_percent_of_strongest": 3, "kinetic_energy_and_motion": "O 53%, Ti 35%"}, {"frequency_cm-1": 169, "symmetry": "Ag", "area_percent_of_strongest": 13, "kinetic_energy_and_motion": "Ca 41%, Ti 37%, O 22%"}, {"frequency_cm-1": 209, "symmetry": "Ag", "area_percent_of_strongest": 11, "kinetic_energy_and_motion": "Ti 67%, O 31%"}, {"frequency_cm-1": 210, "symmetry": "Bg", "area_percent_of_strongest": 2, "kinetic_energy_and_motion": "O 52%, Ti 42%"}, {"frequency_cm-1": 227, "symmetry": "Bg", "area_percent_of_strongest": 8, "kinetic_energy_and_motion": "O 46%, Ti 30%, Ca 20%"}, {"frequency_cm-1": 237, "symmetry": "Bg", "area_percent_of_strongest": 17, "kinetic_energy_and_motion": "O 61%, Ca 30%"}, {"frequency_cm-1": 240, "symmetry": "Ag", "area_percent_of_strongest": 20, "kinetic_energy_and_motion": "O 55%, Ti 32%"}, {"frequency_cm-1": 255, "symmetry": "Ag", "area_percent_of_strongest": 9, "kinetic_energy_and_motion": "O 72%, Ca 20%"}, {"frequency_cm-1": 275, "symmetry": "Ag", "area_percent_of_strongest": 12, "kinetic_energy_and_motion": "O 42%, Ca 32%, Ti 24%"}, {"frequency_cm-1": 284, "symmetry": "Bg", "area_percent_of_strongest": 2, "kinetic_energy_and_motion": "Ca 52%, O 35%"}, {"frequency_cm-1": 314, "symmetry": "Bg", "area_percent_of_strongest": 8, "kinetic_energy_and_motion": "O 56%, Ti 26%, Zn 16%"}, {"frequency_cm-1": 326, "symmetry": "Ag", "area_percent_of_strongest": 25, "kinetic_energy_and_motion": "O 91%"}, {"frequency_cm-1": 355, "symmetry": "Ag", "area_percent_of_strongest": 1, "kinetic_energy_and_motion": "O 88%"}, {"frequency_cm-1": 374, "symmetry": "Bg", "area_percent_of_strongest": 16, "kinetic_energy_and_motion": "O 86%"}, {"frequency_cm-1": 397, "symmetry": "Bg", "area_percent_of_strongest": 6, "kinetic_energy_and_motion": "O 93%"}, {"frequency_cm-1": 423, "symmetry": "Ag", "area_percent_of_strongest": 10, "kinetic_energy_and_motion": "O 75%, Ti 20%"}, {"frequency_cm-1": 434, "symmetry": "Ag", "area_percent_of_strongest": 9, "kinetic_energy_and_motion": "O 90%"}, {"frequency_cm-1": 447, "symmetry": "Bg", "area_percent_of_strongest": 3, "kinetic_energy_and_motion": "O 62%, Ti 20%, Zn 18%"}, {"frequency_cm-1": 496, "symmetry": "Ag", "area_percent_of_strongest": 2, "kinetic_energy_and_motion": "O 82%, Ti 18%"}, {"frequency_cm-1": 539, "symmetry": "Bg", "area_percent_of_strongest": 3, "kinetic_energy_and_motion": "Ti 57%, O 41%; stretches Ti–O"}, {"frequency_cm-1": 642, "symmetry": "Bg", "area_percent_of_strongest": 6, "kinetic_energy_and_motion": "O 74%, Ti 26%; stretches Ti–O"}, {"frequency_cm-1": 670, "symmetry": "Ag", "area_percent_of_strongest": 25, "kinetic_energy_and_motion": "O 83%, Ti 16%; stretches Ti–O"}, {"frequency_cm-1": 683, "symmetry": "Ag", "area_percent_of_strongest": 13, "kinetic_energy_and_motion": "O 75%, Ti 25%; stretches Ti–O"}, {"frequency_cm-1": 736, "symmetry": "Bg", "area_percent_of_strongest": 2, "kinetic_energy_and_motion": "O 74%, Ti 26%; stretches Ti–O"}, {"frequency_cm-1": 825, "symmetry": "Bg", "area_percent_of_strongest": 4, "kinetic_energy_and_motion": "O 99%; stretches Ti–O"}, {"frequency_cm-1": 845, "symmetry": "Ag", "area_percent_of_strongest": 100, "kinetic_energy_and_motion": "O 84%, Ti 16%; stretches Ti–O"}], "optical_modes_by_where_symmetry_allows_them": {"Raman": "14Ag + 16Bg", "infrared": "13Au + 14Bu"}, "mean_electronic_permittivity": 3.83}, "structure": {"cell": {"a": 9.318, "b": 10.58, "c": 6.095, "beta": 114.59}, "sites": [["Ca", "4e", 0, 0.1013, 0.25], ["Zn", "4e", 0, 0.7995, 0.25], ["Ti", "8f", 0.1505, 0.4185, 0.1846], ["O", "8f", 0.1033, 0.2602, 0.0761], ["O", "8f", 0.1161, 0.4509, 0.4613], ["O", "8f", 0.1348, 0.0752, 0.6763]], "relaxed_in": "r²SCAN", "starting_structure": "a calculated one from the Alexandria database"}, "ground_state": {"method": "r²SCAN", "program": "dft", "energy_above_hull_meV_per_atom": 58, "magnetic_order": "none"}, "notes_on_the_results": {"notes": ["In the vibration at 845 cm⁻¹, with the largest move of an atom taken as 0.1 Å, the first-order changes of length include −0.02 to +0.12 Å for Ti–O (1.79 to 1.87 Å long, and changing most at 1.79), −0.07 to −0.06 Å for Zn–O (1.92 to 2.00 Å long, and changing most at 1.92) and −0.05 to −0.04 Å for Ca–O (2.39 Å long).", "For the three strongest lines, the sites with at least 15% of the kinetic energy are: O1 (46%), O3 (38%) and Ti (16%) in the Ag line at 845 cm⁻¹; O3 (80%) in the Ag line at 326 cm⁻¹; O2 (67%) and Ti (16%) in the Ag line at 670 cm⁻¹. An element's sites are numbered in the structure's order.", "A separate calculation of its harmonic spectrum, by frozen waves, found no imaginary mode at its own wavevectors."]}, "run_times": {"this_property": ["r²SCAN DFPT Γ-point phonons, permittivity and Born charges with their ground state (20 atoms, 36 k-points, further k-points of its own for the field's response): 68 s on 16 vCPUs (Intel Xeon).", "r²SCAN DFPT Raman tensors and χ⁽²⁾ with their ground state (20 atoms, 3×3×3 k-mesh, further k-points of its own for the field's response): 54 s on 16 vCPUs (AMD EPYC).", "Together these used 33 vCPU-minutes."]}}